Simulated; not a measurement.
{"formula": "Sr14Al8Ge3", "space_group": "R-3", "property": "surface energy and band edges", "of": {"face": "(1 0 -1 1)", "terminations": ["half a plane of Sr, with Sr at 0.35 Å beneath it as cut", "half a plane of Sr, with Al at 0.59 Å beneath it as cut"]}, "method": {"name": "r²SCAN on a slab, with HSE06 for the band edges that are marked so", "program": "dft", "known_error": "In our tests on ten faces, ionisation energies were on average 0.4 eV off in HSE06 and 0.8 in r²SCAN, and up to 1.1 and 1.7 too low (MgO), and seven faces' affinities 0.3 and 0.4 eV off on average, and up to 0.9 and 1.2; the surface energy is untested."}, "notes": ["The band edges given are the crystal's own.", "The surface stress is rough: in our test on one face of a metal, it went from 0.8 to 1.9 N/m with the mesh and the thickness.", "The cut leaves half of one plane on each side, and a face that ends in a whole plane can have very different values.", "The slab's two sides differ, so its energy and stress are their means, and any pair of numbers is in the order of the terminations.", "The slab is bare and stoichiometric. A learned potential (PET-OMat) chose its cut and starting positions, from which r²SCAN relaxed it, with its middle held. A reconstruction may have been missed."], "caution": "Some of these results are doubtful; see the notes after them.", "values": {"mean_surface_energy_J_per_m2": 0.73, "ionisation_energy_eV": [2.85, 2.97], "electron_affinity_eV": [2.68, 2.8], "ionisation_energy_hse06_eV": [2.97, 2.99], "electron_affinity_hse06_eV": [2.69, 2.71], "work_function_eV": [2.7, 2.82], "mean_tensile_surface_stress_averaged_over_directions_N_per_m": 0.1, "outer_atoms_move_out_from_slab_middle_A": [{"Sr": 0.14}, {"Sr": -0.14}]}, "structure": {"cell": {"a": 11.991, "c": 39.967}, "sites": [["Sr", "3a", 0, 0, 0], ["Sr", "3b", 0, 0, 0.5], ["Sr", "6c", 0, 0, 0.0903], ["Sr", "18f", 0.0027, 0.4938, 0.3032], ["Sr", "18f", 0.0117, 0.3705, 0.7856], ["Sr", "18f", 0.0211, 0.7309, 0.7841], ["Sr", "18f", 0.0902, 0.8748, 0.2896], ["Al", "6c", 0, 0, 0.2231], ["Al", "6c", 0, 0, 0.3598], ["Al", "18f", 0.0137, 0.8781, 0.1677], ["Al", "18f", 0.0582, 0.91, 0.4156], ["Ge", "18f", 0.0552, 0.535, 0.6161]], "relaxed_in": "r²SCAN", "starting_structure": "a measured one from the Crystallography Open Database", "slab": {"atoms": 150, "thickness_A": 30.2, "surface_cell": {"a": 11.99, "b": 15.01, "gamma": 113.5}}}, "ground_state": {"method": "r²SCAN", "program": "dft", "energy_above_hull_meV_per_atom": 0, "magnetic_order": "none"}, "notes_on_the_results": {"notes": ["Relaxing moves Sr atoms by up to 1.4 Å, so the values are of a face that has rearranged, and may no longer end as it was cut.", "The slab has next to no gap, because its faces have states of their own or charge passes between them. Moments or a larger reconstruction could open a gap and lower the energy.", "HSE06 was run on a mesh that is coarse for a slab with no gap, so its band edges are less sure.", "The cut breaks 10.3 Sr–Al (3.32 to 3.71 Å), 2.4 Al–Al (2.69 to 2.72 Å), 1.8 Sr–Sr (4.37 Å) and 1.2 Sr–Ge (3.25 to 3.27 Å) bonds per nm², besides 7.9 Sr–Sr (3.65 to 4.27 Å), 1.8 Sr–Ge (3.77 Å) and 1.2 Sr–Al (3.83 Å) contacts, for the two new faces together.", "Another cut of this face gives 0.74 J/m², as the mean of its two sides.", "The remaining notes are on the crystal's structure and ground state.", "In r²SCAN, a gap as narrow as this crystal's is often half the real one, or less."]}, "run_times": {"this_property": ["The learned potential PET-OMat, first guess at the structure, which DFT may not use (50 atoms): 14 s on 4 vCPUs (AMD EPYC).", "The learned potential PET-OMat, screening and relaxations of candidate slabs, 4 runs: from 95 s (at most 128 atoms, 1 face) to 7.5 min (at most 128 atoms, 9 faces) on 16 vCPUs, summing to 15 min.", "r²SCAN single point, 24 runs: from 17 s (50 atoms, 3×3×3 k-mesh) to 6.3 min (100 atoms, 20 k-points, cell with vacuum) on 16 vCPUs (AMD EPYC), summing to 59 min.", "r²SCAN single point, 8 runs (150 atoms, 20 k-points, cell with vacuum): 3.9 to 9.0 min each on 32 vCPUs, summing to 48 min.", "r²SCAN relaxation in a fixed cell, 10 runs (cell with vacuum): from 2.8 min (100 atoms, 4 k-points, 6 steps) to 6.6 min (200 atoms, 4 k-points, 6 steps) on 16 vCPUs (AMD EPYC), summing to 49 min.", "r²SCAN relaxation in a fixed cell, 4 runs (150 atoms, 12 k-points, cell with vacuum): from 4.1 min (4 steps) to 9.2 min (6 steps) on 32 vCPUs (AMD EPYC), summing to 26 min.", "r²SCAN single point with band energies, 2 runs: 12 s (50 atoms, 16 k-points, bands at 1 k-point) and 11 min (200 atoms, 6 k-points, bands at 10 k-points, cell with vacuum) on 16 vCPUs (AMD EPYC).", "r²SCAN single point with band energies, 4 runs (150 atoms, 20 k-points, bands at 14 k-points, cell with vacuum): 9.9 to 11 min each on 32 vCPUs (AMD EPYC), summing to 41 min.", "HSE06 single point with band energies, 2 runs (50 atoms, 4 k-points, bands at 2 k-points): 59 to 62 s each on 32 vCPUs (AMD EPYC).", "HSE06 single point, 5 runs (100 atoms, cell with vacuum): from 5.5 min (2 k-points) to 12 min (4 k-points) on 16 vCPUs (AMD EPYC), summing to 51 min.", "Together these used 112 vCPU-hours.", "These runs were for 6 cuts of its faces together."]}}